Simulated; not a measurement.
{"film": "NbSi2", "face": "NbSi₂(10-12)", "precursor": "Nb(N(CH3)2)5", "co_reactants": ["SiH4", "H2"], "about": "A calculated cycle of thermal atomic layer deposition (ALD), in growth on one face of the film itself, so it says nothing of nucleation on another material. Its values are calculated, and use a measurement only where they say so. The precursor and the process may never have been tried, and volatility wasn't calculated. * marks an adsorbed species, (g) a gas and (s) a solid. Formulas show which atoms are joined, and no multiple bonds.", "caveat": "In rev-vdW-DF2's tests of this slab with Cl, CO and an adatom, a finer k-mesh than the energies' moved an energy of adsorption by up to 0.006 eV (0.5%), a wider cell (where the site was the same) by 0.01 eV (1.0%), and more held layers by 0.03 eV (2.5%), where the percentages are of those energies' mean size.", "series": ["Thermal ALD on NbSi₂(10-12) with SiH4 and then H2, in which the metal's precursor changes", "Thermal ALD on NbSi₂(10-12) from Nb(N(CH3)2)5, in which the co-reactant changes", "Thermal ALD from Nb(N(CH3)2)5 and SiH4 and then H2, in which the film or its face changes"], "method": {"slab": "The slab was cut from the crystal at rev-vdW-DF2's lattice (a = 4.810, c = 6.607 Å), and is 7.6 Å thick, with its lowest 52% of atoms held and Si outermost. In rev-vdW-DF2 it had the lowest surface energy, by only 1 to 3%, of 24 endings of 6 low-index faces that aren't polar, each in its smallest cell, at chemical potentials midway between those of the film's equilibria with its two neighbouring solids.", "dft": "Plane-wave PAW DFT in our DFT code. Each adsorbed fragment and each step was calculated alone on a slab about 11 to 14 Å wide. Learned potentials proposed poses and paths, and rev-vdW-DF2 gave the structures and the adsorbates' harmonic vibrations. r²SCAN+rVV10, optB88-vdW and RPBE are single points on those. optB88-vdW is close kin to rev-vdW-DF2, so their agreement shows little. RPBE has no dispersion, and can leave a molecule unbound on those structures, which acts as a false barrier to its landing, so its kinetics means little for bulky precursors.", "network": "The steps were listed by rule: the loss of each ligand, the scissions of small fragments, chosen transfers of H and of ligands, and the ways to volatile products. A step outside that list may be faster. A metal complex or silane that any of our cycles doses is taken only in the pose in which it lands, even where a step makes it on the face. Some have a form that is lower by 0.2 to about 2 eV, so such a step can be far too slow. A larger ligand breaks down only by the one or two routes that a rough search with the learned potential PET-MAD found easiest, and takes H in one order. That choice matters: for one Ru precursor, adding other cycles' carbon fragments cut the growth 7 to 600 times, and the precursor's own deposition thousands of times.", "rates": "Harmonic transition-state theory, on the adsorbates' own modes less a saddle's lowest, with those under 50 cm⁻¹ raised to that, and ideal gases with their full entropy. There's no tunnelling, and equivalent paths count once. Diffusion and a molecule's landing in its adsorbed state are assumed to have no barrier. An atom joins or leaves a solid, with no barrier, as a bare adatom. On a flat face a lone one usually lies well above the solid, so the last ligand may leave more easily at a real step or island. A metal atom can also do so with one of the face's O, as at a kink, and in a further run with one halogen. Either can give etching, which may or may not be real. Where DFT's layers of a compound film's own elements, or of Al or Zn, gather into islands, atoms also pass straight between those and the solids, which can speed etching as well as growth, though a step's values are a lone adatom's. Other atoms first have to leave theirs.", "simulation": "Our own mean-field rate equations, with 15 sites a nm² and nothing fitted to measurements, ran from the clean face for up to 100 cycles. Residues can go on building up for thousands, so even a growth that isn't marked as still changing may later fall, or stop. By-products never return, one with a metal, Si or B but no C or H leaves no faster than its vapour pressure in that functional allows (where it isn't also a reactant, and the calculated solids and 100 Pa of O2 can make it up; RPBE's is often many powers of ten above the others', and can give false etching), and the face keeps its structure. In a cycle, residues stay on top and block the face, and a solid that their chemical potentials favour is only noted. The precursor was also run by itself, on the steps that all its cycles on this face share, and once more with its metal's carbides, nitrides, oxides and phosphides free to grow and one atomic layer of the film within reach. Any carbon of its own can also become graphite, with no barrier, in a third such run, and in no other. In those three its own O, and its N except on a nitride, are crowded as its other fragments are. No other solid has a surface of its own, so the model can miss the growth of an oxide that ends a real window. The cycles ended sooner only where they repeated exactly, or were very slow to integrate. Any others are marked as still changing if their deposit varied by over 5% plus 0.005 atoms a nm² in the last 30, unless they swing. A swing's mean can depend on the time steps. The metal and each calculated compound of the film's two elements can grow, with no barrier to nucleation or to mixing, though a bare metal atom reaches a compound only through its pure solid, and one atomic layer of the earlier film can react in each cycle, or in the whole of a reactant's run by itself. Many windows rest on that depth. Si or B that nothing takes up stays adsorbed, so its dose limits itself by assumption. Bare foreign adatoms that are under 1e-20 a site name no solid, unless the face also holds islands of them, or bare carbon chains.", "crowding": "A fragment's binding weakens as in DFT's layers of it, or of one with the same two or more atoms other than H, and steeply beyond the densest, which a small cell can make too sharp for a large ligand. Any other, and NH3, is raised by the layer's spreading pressure times its van der Waals footprint, and if it's volatile by at most its binding. Any attraction in DFT's layers is left out, unless single atoms gather into islands. A gas with a calculated vapour pressure counts as volatile above 1e-4 Pa, a sharp switch that can itself start or stop the growth. Only this cycle's own layers lend their curves, so another cycle on this face may crowd the same fragment differently. A molecule that may lie on top of the layer takes almost no room, so one that evaporates slowly can pile up past a layer. A metal complex's saddle is raised as its reactants are, and any other by the mean of its two sides. There are no hydrogen bonds between unlike species, so NH3 and H2O are hindered too much. In 5678 of our rev-vdW-DF2 calculations of a fragment or a saddle in a layer of another, made after this rule was chosen, the mean rise was 0.52 eV, and 0.80 eV by this rule, whose mean error was 0.50 eV (77% of the rises' mean size). 40% of those layers were of O, CO, Cl or F, and 75% on pure metals. A full layer can jam, since a step's products need their whole size in it, which can give a false lack of growth. Growth can be very sensitive to those sizes: making one residue 7% smaller cut one cycle's a hundredfold, and giving fragments that differ only in H their own sizes, in place of one, moved some onsets by over 200 K, in several functionals alike. The model also assumes that H crowds only H, that bare metal atoms crowd only each other, that a co-reactant's own O, N, halogen, Si, B, Al or Zn species crowd only each other (but for O beside a halide or oxide precursor), and that all the rest crowd each other. In DFT's layers those groups do crowd each other. The assumption stands in for a real layer's defects and for reactions on top of it, so the groups' amounts can add up to more than a real face holds. One further run has a single group. Where a layer was calculated in two cells, and its lone fragment binds more strongly in the wider one than in the narrower, that gain is left out, as is any smaller repulsion."}, "checks_against_measurements": ["This model missed our pass mark against published processes (70% of each outcome right, and temperatures within 50 K, better than guessing their median and 75% in order). So did an earlier version, whose cases guided its changes. It ran at its own doses, on flat faces, and is fitted to no case, but wasn't built blind to any. Growth counted, self-limited or not, at any temperature that the paper tried, unless one foreign solid stayed favoured. The figures are rev-vdW-DF2's. Its new cases are too few for a pass. Of 6 processes that grew the metal, it grew it in 3, but all of those are just old cases with one more dose. In 6 that grew an oxide or a nitride, it grew no metal, but nothing else either. For 7 precursors, its temperatures of decomposition were a mean 219 K from the published ones (42% of the absolute temperature; +162 K with its sign), or 120 K (23%; +40 K) if their carbon can become graphite, against 85 K for guessing their median. Many of the published ones are only upper bounds, and one is disputed. On the old cases, which are no test of the changes, it grew the metal in 19 of the 24 that did (RPBE in 4, and rev-vdW-DF2 in 2 if every adsorbate crowds every other), and wrongly in 3 of the 11 that didn't. It was off by 78 K (16%; +58 K) in 18 lowest reported temperatures of growth, against 47 K for guessing, and by 267 K (50%; +255 K) in 8 of decomposition, or 126 K (24%; +37 K) with graphite, against 86 K. Temperatures outside 50 to 650 °C count as those ends, and without graphite 9 of the 15 precursors didn't decompose below 650 °C. Most of the processes that grew the metal burn the ligands of Ru, Rh or Ir, and none confirms the model's growth from a chloride, or of a silicide or an aluminide.", "Against the tabulated enthalpies of 26 whole reactions of 12 precursors (halides, carbonyls and RuO₄), for each molecule of precursor, the mean absolute error was 1.57 eV (47% of the mean size) in rev-vdW-DF2, 1.59 (47%) in r²SCAN+rVV10, 1.94 (57%) in optB88-vdW and 1.76 (52%) in RPBE. Every one was too far uphill in every method, so the methods' spread doesn't show this error. VASP repeated three of them in all but RPBE, and was a further 0.05 to 0.36 eV uphill (2% to 13% of the error). In rev-vdW-DF2, 93 differences between them of over 0.3 eV (5.1 on average) were 15% off, and 95% had the right sign. So rev-vdW-DF2 missed our pass mark (0.5 eV and 15%). For 3 that burn two precursors' ligands, the mean absolute error was 5.53 eV (8.9% of the mean size) in rev-vdW-DF2, 4.46 (7.1%) in r²SCAN+rVV10, 5.67 (9.1%) in optB88-vdW and 4.88 (7.8%) in RPBE. So rev-vdW-DF2 missed our pass mark (the same).", "Against 15 barriers of small molecules on Ru, Rh, Ir and NiAl, derived from measurements (three are those of functionals that match molecular beams, one of them RPBE), the mean absolute error was 0.41 eV (46% of the mean size) in rev-vdW-DF2, 0.50 (55%) in r²SCAN+rVV10, 0.35 (39%) in optB88-vdW and 0.16 (18%) in RPBE. On average rev-vdW-DF2 put the 7 from the gas 0.56 eV (77%) too low, the 5 splittings on the surface 0.29 eV (31%) too low and the 3 recombinations 0.28 eV (22%) too high. In rev-vdW-DF2, 29 differences between them of over 0.2 eV (0.87 on average) were 58% off, and 86% had the right sign. So rev-vdW-DF2 missed our pass mark (0.2 eV and 25%, with differences under 50% off and 85% right in sign). RPBE met it. Trends between faces are barely tested. No measured case had a halogen, a precursor or a large ligand, or was on Mo or a silicide.", "Against 9 binding energies of H, O and small molecules on Ru, Rh and Ir, derived from measurements, the mean absolute error was 0.33 eV (29% of the mean size) in rev-vdW-DF2, 0.49 (43%) in r²SCAN+rVV10, 0.33 (29%) in optB88-vdW and 0.29 (25%) in RPBE. In rev-vdW-DF2, all of them were too strong. RPBE's error is mostly that of NH₃ and two alkanes, which it binds too weakly or not at all. So rev-vdW-DF2 missed our pass mark (0.2 eV and 25%, with differences under 50% off and 85% right in sign). Trends between faces are barely tested. No measured case had a halogen, a precursor or a large ligand, or was on Mo or a compound."], "this_network": {"fragments": 56, "steps": {"with a saddle": 89}, "layers": 16}, "how_steps_are_given": "All are for the bare face, and count from reactants that lie apart, so crowding changes them. A rate is the constant times each reactant's coverage, and a landing's is for one site at its dose's pressure. The lists of fastest steps rank only scissions, chosen transfers and desorption, and not additions or most other reverse steps, which may be faster.", "cycle": {"simulation": "rev-vdW-DF2's at 400 °C", "outcome": "self-limited growth, with solid SiC favoured", "its last cycle's balance for each Nb atom, to two figures, without traces but with side reactions, which an endless supply of gas can make huge": "Nb(N(CH3)2)5(g) + 2 SiH4(g) → NbSi2(s) + 0.75 CH3NCH2(g) + 1.7 C2H4(g) + 0.37 C2H2(g) + 4.2 HCN(g) + 11 H2(g) + 0.087 CH4(g)", "route": "One closed route along that cycle's net flows, for one unit of NbSi2. Others run beside it, so its net reaction needn't be the balance. On balance this route takes up no H2.", "net": {"reaction": "Nb(N(CH3)2)5(g) + 2 SiH4(g) → NbSi2(s) + 5/2 C2H4(g) + 5 HCN(g) + 23/2 H2(g)", "electronic energy, and free energy at 200, 300 and 400 °C with each gas at 1 bar, in eV": {"rev-vdW-DF2": [10.93, -1.74, -3.93, -6.13], "r²SCAN+rVV10": [12.32, -0.36, -2.54, -4.74], "optB88-vdW": [11.14, -1.54, -3.72, -5.92], "RPBE": [8.61, -4.07, -6.25, -8.45]}, "by_other_methods": {"about": "Enthalpy at 298 K, partly from measurement. The gases and the solid's free atoms are in each method, in Gaussians, with rev-vdW-DF2's vibrations. It has no spin–orbit coupling, whose lowering of a heavy atom would put deposition further downhill. No rate or simulation uses it. Against the tabulated enthalpies of 12 reductions of gaseous halides and oxides by H₂, the mean absolute error was 0.46 eV (20% of the mean size) in ωB97M-V, 0.55 (23%) in ωB97M(2) and 0.35 (15%) in CCSD(T). So ωB97M-V missed our pass mark (0.5 eV and 15%). On the 26 reactions by which the slabs' methods were checked, the mean absolute error was 0.72 eV (21% of the mean size) in ωB97M-V, 0.85 (25%) in ωB97M(2) and 0.32 (9.4%) in CCSD(T). On the 3 that burn ligands, the mean absolute error was 1.68 eV (2.7% of the mean size) in ωB97M-V, 1.68 (2.7%) in ωB97M(2) and 0.32 (2.1%) in CCSD(T) (on the 1 that gave a value). No scored case had Rh or Ir.", "enthalpy_at_25_°C_eV": {"CCSD(T)": 7.25, "ωB97M-V": 7.76, "ωB97M(2)": 7.79}}}, "doses": [{"dose": "Nb(N(CH3)2)5", "sum": "Nb(N(CH3)2)5(g) + 2 Si* → NbSi2(s) + 5 HCN(g) + 45/4 H2(g) + 5/2 CHC*", "steps": [{"step": "Nb(N(CH3)2)5(g) → Nb(N(CH3)2)5*", "rev-vdW-DF2": [-0.97, 0.0, 3.7, 3.6, 3.6], "r²SCAN+rVV10": [-1.0, 0.0, 3.7, 3.6, 3.6], "optB88-vdW": [-1.18, 0.0, 3.7, 3.6, 3.6], "RPBE": [0.63, 0.63, -9.2, -7.8, -6.8]}, {"step": "Nb(N(CH3)2)5* → Nb(CH3NCH2)(N(CH3)2)4* + H*", "rev-vdW-DF2": [-0.88, 0.3, 11.5, 11.8, 12.1], "r²SCAN+rVV10": [-1.14, 0.23, 12.2, 12.5, 12.7], "optB88-vdW": [-0.7, 0.35, 10.9, 11.4, 11.8], "RPBE": [0.17, 0.17, 7.7, 7.9, 8.2], "bonds_at_the_saddle": "C–H 1.52 Å", "log10_prefactor": 14.5}, {"step": "Nb(CH3NCH2)(N(CH3)2)4* → Nb(N(CH3)2)4* + CH3NCH2*", "rev-vdW-DF2": [-1.29, 0.74, 5.3, 6.7, 7.6], "r²SCAN+rVV10": [-1.33, 0.64, 6.3, 7.5, 8.3], "optB88-vdW": [-1.24, 0.76, 5.1, 6.5, 7.5], "RPBE": [-1.2, 0.85, 4.1, 5.7, 6.8], "bonds_at_the_saddle": "Nb–C 2.70 Å", "log10_prefactor": 13.1}, {"step": "Nb(N(CH3)2)4* → Nb(N(CH3)2)3* + N(CH3)2*", "rev-vdW-DF2": [-2.06, 0.31, 9.6, 10.2, 10.6], "r²SCAN+rVV10": [-2.14, 0.35, 9.2, 9.9, 10.3], "optB88-vdW": [-1.91, 0.32, 9.5, 10.1, 10.6], "RPBE": [-2.11, 0.43, 8.4, 9.2, 9.7], "bonds_at_the_saddle": "Nb–N 2.94 Å", "log10_prefactor": 12.9}, {"step": "Nb(N(CH3)2)3* → Nb(N(CH3)2)2* + N(CH3)2*", "rev-vdW-DF2": [-0.46, 2.8, 4.6, 5.8], "r²SCAN+rVV10": [-0.51, 0.99, 3.0, 4.7, 6.0], "optB88-vdW": [-0.39, 0.99, 2.9, 4.7, 6.0], "RPBE": [-0.35, 1.14, 1.4, 3.4, 4.8], "bonds_at_the_saddle": "Nb–N 3.99 Å", "log10_prefactor": 13.5}, {"step": "Nb(N(CH3)2)2* → Nb(N(CH3)2)* + N(CH3)2*", "rev-vdW-DF2": [-0.22, 0.57, 8.5, 9.5, 10.2], "r²SCAN+rVV10": [-0.26, 0.65, 7.7, 8.9, 9.7], "optB88-vdW": [-0.18, 0.57, 8.5, 9.6, 10.3], "RPBE": [-0.34, 0.39, 10.4, 11.1, 11.6], "bonds_at_the_saddle": "Nb–N 3.94 Å", "log10_prefactor": 14.6}, {"step": "Nb(N(CH3)2)* → Nb* + N(CH3)2*", "rev-vdW-DF2": [0.18, 1.05, 0.4, 2.4, 3.8], "r²SCAN+rVV10": [-0.04, 1.16, -0.7, 1.5, 3.0], "optB88-vdW": [0.2, 1.05, 0.4, 2.4, 3.8], "RPBE": [0.62, 1.29, -2.1, 0.3, 2.0], "bonds_at_the_saddle": "Nb–N 3.98 Å", "log10_prefactor": 11.7}, {"step": "N(CH3)2* → CH3NCH2* + H*", "times": "4", "rev-vdW-DF2": [0.27, 1.36, 0.0, 2.3, 3.9], "r²SCAN+rVV10": [0.28, 1.52, -1.8, 0.8, 2.6], "optB88-vdW": [0.28, 1.45, -1.0, 1.4, 3.1], "RPBE": [0.38, 1.46, -1.1, 1.4, 3.1], "bonds_at_the_saddle": "C–H 1.50 Å", "log10_prefactor": 14.2}, {"step": "CH3NCH2* → CH3NCH* + H*", "times": "5", "rev-vdW-DF2": [-0.11, 0.61, 8.0, 8.9, 9.6], "r²SCAN+rVV10": [-0.13, 0.64, 7.8, 8.7, 9.4], "optB88-vdW": [-0.06, 0.71, 7.0, 8.1, 8.8], "RPBE": [-0.01, 0.78, 6.3, 7.5, 8.4], "bonds_at_the_saddle": "C–H 1.68 Å", "log10_prefactor": 14.3}, {"step": "CH3NCH* → CH3N* + CH*", "times": "5", "rev-vdW-DF2": [-1.03, 0.65, 7.0, 8.2, 8.9], "r²SCAN+rVV10": [-1.2, 0.68, 6.8, 7.9, 8.8], "optB88-vdW": [-1.1, 0.6, 7.6, 8.6, 9.3], "RPBE": [-0.94, 0.73, 6.2, 7.5, 8.4], "bonds_at_the_saddle": "C–N 2.11 Å", "log10_prefactor": 13.9}, {"step": "CH3N* → CH2N* + H*", "times": "5", "rev-vdW-DF2": [0.22, 0.91, 4.7, 6.2, 7.2], "r²SCAN+rVV10": [0.27, 0.98, 4.0, 5.5, 6.6], "optB88-vdW": [0.26, 0.96, 4.2, 5.7, 6.8], "RPBE": [0.41, 1.07, 3.0, 4.7, 6.0], "bonds_at_the_saddle": "C–H 1.66 Å", "log10_prefactor": 14.2}, {"step": "CH2N* → CH2* + N*", "times": "5", "rev-vdW-DF2": [-0.47, 0.91, 3.8, 5.4, 6.6], "r²SCAN+rVV10": [-0.59, 0.94, 3.5, 5.2, 6.3], "optB88-vdW": [-0.51, 0.89, 4.0, 5.6, 6.7], "RPBE": [-0.45, 0.92, 3.8, 5.4, 6.5], "bonds_at_the_saddle": "C–N 1.92 Å", "log10_prefactor": 13.5}, {"step": "CH2* → CH* + H*", "times": "5", "rev-vdW-DF2": [-0.16, 0.54, 8.4, 9.2, 9.8], "r²SCAN+rVV10": [-0.18, 0.64, 7.4, 8.4, 9.1], "optB88-vdW": [-0.17, 0.58, 8.0, 8.9, 9.5], "RPBE": [-0.1, 0.6, 7.8, 8.7, 9.4], "bonds_at_the_saddle": "C–H 1.62 Å", "log10_prefactor": 14.0}, {"step": "2 CH* → C2H2*", "times": "5/2", "rev-vdW-DF2": [0.37, 1.13, 1.4, 3.5, 5.0], "r²SCAN+rVV10": [0.37, 1.32, -0.6, 1.9, 3.6], "optB88-vdW": [0.4, 1.22, 0.5, 2.7, 4.3], "RPBE": [0.22, 1.16, 1.1, 3.3, 4.8], "bonds_at_the_saddle": "C–C 1.82 Å", "log10_prefactor": 13.4}, {"step": "C2H2* → CHC* + H*", "times": "5/2", "rev-vdW-DF2": [-0.17, 0.88, 5.1, 6.5, 7.5], "r²SCAN+rVV10": [-0.12, 1.09, 2.9, 4.7, 5.9], "optB88-vdW": [-0.15, 0.97, 4.1, 5.7, 6.8], "RPBE": [0.01, 1.08, 3.0, 4.8, 6.0], "bonds_at_the_saddle": "C–H 1.50 Å", "log10_prefactor": 14.2}, {"step": "CH* + N* → HCN*", "times": "5", "rev-vdW-DF2": [0.7, 1.63, -4.1, -1.1, 1.1], "r²SCAN+rVV10": [0.76, 1.8, -6.0, -2.6, -0.3], "optB88-vdW": [0.79, 1.72, -5.1, -1.9, 0.3], "RPBE": [0.65, 1.6, -3.8, -0.8, 1.2], "bonds_at_the_saddle": "C–N 1.78 Å", "log10_prefactor": 13.2}, {"step": "HCN* → HCN(g)", "times": "5", "rev-vdW-DF2": [2.18, 2.18, -5.1, -1.1, 1.6], "r²SCAN+rVV10": [2.31, 2.31, -6.4, -2.3, 0.7], "optB88-vdW": [2.12, 2.12, -4.5, -0.7, 2.0], "RPBE": [1.36, 1.36, 3.6, 6.0, 7.7], "log10_prefactor": 18.0}, {"step": "2 H* → H2*", "times": "45/4", "note": "Its top is the highest of several saddles.", "rev-vdW-DF2": [0.68, 1.35, -0.7, 1.9, 3.7], "r²SCAN+rVV10": [0.78, 1.51, -2.5, 0.4, 2.5], "optB88-vdW": [0.68, 1.31, -0.3, 2.2, 4.0], "RPBE": [0.61, 1.27, 0.1, 2.6, 4.3], "bonds_at_the_saddle": "H–H 0.77 Å", "log10_prefactor": 13.7}, {"step": "H2* → H2(g)", "times": "45/4", "rev-vdW-DF2": [0.23, 0.23, 13.0, 13.1, 13.1], "r²SCAN+rVV10": [0.3, 0.3, 12.4, 12.8, 13.1], "optB88-vdW": [0.16, 0.16, 13.0, 13.1, 13.1], "RPBE": [0.02, 0.02, 13.0, 13.1, 13.1], "log10_prefactor": 15.1}, {"step": "Nb* → Nb(s)", "reaction_energy_eV": {"rev-vdW-DF2": -0.3, "r²SCAN+rVV10": 0.05, "optB88-vdW": -0.34, "RPBE": -0.16}}, {"step": "1/2 Nb(s) + Si* → 1/2 NbSi2(s)", "times": "2", "reaction_energy_eV": {"rev-vdW-DF2": -0.68, "r²SCAN+rVV10": -0.78, "optB88-vdW": -0.56, "RPBE": -0.66}}]}, {"dose": "SiH4", "sum": "2 SiH4(g) → 4 H2(g) + 2 Si*", "steps": [{"step": "SiH4(g) → SiH4*", "times": "2", "rev-vdW-DF2": [-0.85, 0.0, 5.2, 5.1, 5.1], "r²SCAN+rVV10": [-0.91, 0.0, 5.2, 5.1, 5.1], "optB88-vdW": [-0.69, 0.0, 5.2, 5.1, 5.1], "RPBE": [-0.22, 0.0, 4.1, 3.8, 3.6]}, {"step": "SiH4* → SiH3* + H*", "times": "2", "rev-vdW-DF2": [-0.51, 0.03, 13.0, 13.1, 13.1], "r²SCAN+rVV10": [-0.61, 0.04, 13.0, 13.1, 13.1], "optB88-vdW": [-0.59, 0.05, 13.0, 13.0, 13.1], "RPBE": [-0.5, 0.04, 13.0, 13.1, 13.1], "bonds_at_the_saddle": "Si–H 1.98 Å", "log10_prefactor": 13.3}, {"step": "SiH3* → SiH2* + H*", "times": "2", "rev-vdW-DF2": [-0.4, 0.15, 12.4, 12.5, 12.6], "r²SCAN+rVV10": [-0.42, 0.2, 11.9, 12.1, 12.3], "optB88-vdW": [-0.23, 0.34, 10.4, 10.9, 11.2], "RPBE": [-0.38, 0.17, 12.2, 12.3, 12.5], "bonds_at_the_saddle": "Si–H 2.27 Å", "log10_prefactor": 13.9}, {"step": "SiH2* → SiH* + H*", "times": "2", "rev-vdW-DF2": [-0.38, 0.03, 13.0, 13.1, 13.1], "r²SCAN+rVV10": [-0.47, 0.01, 13.0, 13.1, 13.1], "optB88-vdW": [-0.39, 0.04, 13.0, 13.1, 13.1], "RPBE": [-0.31, 0.08, 12.7, 12.8, 12.8], "bonds_at_the_saddle": "Si–H 1.97 Å", "log10_prefactor": 13.3}, {"step": "SiH* → Si* + H*", "times": "2", "rev-vdW-DF2": [0.01, 0.75, 6.1, 7.4, 8.3], "r²SCAN+rVV10": [0.0, 0.91, 4.4, 6.0, 7.1], "optB88-vdW": [-0.05, 0.79, 5.7, 7.1, 8.1], "RPBE": [0.01, 0.77, 5.9, 7.2, 8.2], "bonds_at_the_saddle": "Si–H 1.95 Å", "log10_prefactor": 14.0}, {"step": "2 H* → H2*", "times": "4", "values": "as above"}, {"step": "H2* → H2(g)", "times": "4", "values": "as above"}]}, {"dose": "H2", "sum": "15/4 H2(g) + 5/2 CHC* → 5/2 C2H4(g)", "steps": [{"step": "H2(g) → H2*", "times": "15/4", "rev-vdW-DF2": [-0.23, 0.0, 5.5, 5.3, 5.2], "r²SCAN+rVV10": [-0.3, 0.0, 5.8, 5.7, 5.7], "optB88-vdW": [-0.16, 0.0, 4.9, 4.8, 4.7], "RPBE": [-0.02, 0.0, 3.3, 3.5, 3.6]}, {"step": "H2* → 2 H*", "times": "15/4", "note": "Its top is the highest of several saddles.", "rev-vdW-DF2": [-0.68, 0.67, 6.6, 7.8, 8.7], "r²SCAN+rVV10": [-0.78, 0.73, 6.0, 7.3, 8.3], "optB88-vdW": [-0.68, 0.63, 7.0, 8.2, 9.1], "RPBE": [-0.61, 0.65, 6.8, 8.0, 8.9], "bonds_at_the_saddle": "H–H 0.77 Å", "log10_prefactor": 13.7}, {"step": "CHC* + H* → C2H2*", "times": "5/2", "rev-vdW-DF2": [0.17, 1.05, 2.4, 4.3, 5.7], "r²SCAN+rVV10": [0.12, 1.21, 0.8, 3.0, 4.5], "optB88-vdW": [0.15, 1.13, 1.6, 3.7, 5.1], "RPBE": [-0.01, 1.07, 2.2, 4.2, 5.5], "bonds_at_the_saddle": "C–H 1.50 Å", "log10_prefactor": 13.6}, {"step": "C2H2* + H* → CH2CH*", "times": "5/2", "rev-vdW-DF2": [0.1, 0.74, 5.3, 6.7, 7.6], "r²SCAN+rVV10": [0.14, 0.93, 3.2, 5.0, 6.2], "optB88-vdW": [0.12, 0.78, 4.8, 6.3, 7.3], "RPBE": [0.02, 0.8, 4.7, 6.2, 7.2], "bonds_at_the_saddle": "C–H 1.47 Å", "log10_prefactor": 13.2}, {"step": "CH2CH* + H* → C2H4*", "times": "5/2", "rev-vdW-DF2": [0.17, 1.02, 2.5, 4.3, 5.6], "r²SCAN+rVV10": [0.25, 1.21, 0.4, 2.6, 4.2], "optB88-vdW": [0.12, 1.0, 2.7, 4.5, 5.8], "RPBE": [0.1, 1.0, 2.6, 4.4, 5.7], "bonds_at_the_saddle": "C–H 1.81 Å", "log10_prefactor": 13.3}, {"step": "C2H4* → C2H4(g)", "times": "5/2", "rev-vdW-DF2": [1.16, 1.16, 5.4, 7.4, 8.8], "r²SCAN+rVV10": [1.36, 1.36, 3.2, 5.7, 7.3], "optB88-vdW": [1.1, 1.1, 6.0, 7.9, 9.3], "RPBE": [0.48, 0.48, 12.6, 13.1, 13.1], "log10_prefactor": 17.6}]}]}, "competing_reactions": {"fastest_steps_of_each_reactant_and_ligand": {"Nb(N(CH3)2)5*": [{"step": "Nb(N(CH3)2)5* → Nb(CH3NCH2)(N(CH3)2)4* + H*", "values": "as above"}, {"step": "Nb(N(CH3)2)5* → Nb(N(CH3)2)5(g)", "rev-vdW-DF2": [0.97, 0.97, 8.7, 10.4, 11.5], "r²SCAN+rVV10": [1.0, 1.0, 8.4, 10.1, 11.3], "optB88-vdW": [1.18, 1.18, 6.5, 8.5, 9.9], "RPBE": [-0.63, 0.0, 13.0, 13.1, 13.1], "log10_prefactor": 18.9}, {"step": "Nb(N(CH3)2)5* + H* → Nb(N(CH3)2)4* + HN(CH3)2*", "note": "Its top is the highest of several saddles.", "rev-vdW-DF2": [-1.81, 0.5, 7.2, 8.1, 8.8], "r²SCAN+rVV10": [-2.06, 0.45, 7.7, 8.6, 9.2], "optB88-vdW": [-1.61, 0.53, 6.9, 7.8, 8.5], "RPBE": [-1.13, 0.52, 7.0, 7.9, 8.6], "bonds_at_the_saddle": "Nb–N 2.19 Å, N–H 1.65 Å", "log10_prefactor": 12.5}], "SiH4*": [{"step": "SiH4* → SiH3* + H*", "values": "as above"}, {"step": "SiH4* → SiH4(g)", "rev-vdW-DF2": [0.85, 0.85, 7.3, 8.8, 9.9], "r²SCAN+rVV10": [0.91, 0.91, 6.7, 8.3, 9.4], "optB88-vdW": [0.69, 0.69, 9.1, 10.3, 11.1], "RPBE": [0.22, 0.22, 13.0, 13.1, 13.1], "log10_prefactor": 16.3}], "H2*": [{"step": "H2* → H2(g)", "values": "as above"}, {"step": "H2* → 2 H*", "values": "as above"}], "N(CH3)2*": [{"step": "N(CH3)2* → CH3NCH2* + H*", "values": "as above"}]}, "the_precursor_alone": {"gases_given_off_less_taken_up_per_nm2": {"H2(g)": 6.3, "HCN(g)": 1.1, "Nb(N(CH3)2)5(g)": -0.53, "CH3NCH2(g)": 0.15, "HN(CH3)2(g)": 0.028, "C2H2(g)": 0.0056}, "left_on_each_nm2": {"Si*": 2.0, "N*": 1.3, "CHC*": 1.3, "C2*": 0.61}, "one_of_its_routes": "3/7 NbSi2(s) + Nb(N(CH3)2)5(g) → 2/7 Nb5Si3(s) + 5 CH3NCH2(g) + 5/2 H2(g)", "steps": [{"step": "Nb(N(CH3)2)5(g) → Nb(N(CH3)2)5*", "values": "as above"}, {"step": "Nb(N(CH3)2)5* → Nb(CH3NCH2)(N(CH3)2)4* + H*", "values": "as above"}, {"step": "Nb(CH3NCH2)(N(CH3)2)4* → Nb(N(CH3)2)4* + CH3NCH2*", "values": "as above"}, {"step": "Nb(N(CH3)2)4* → Nb(N(CH3)2)3* + N(CH3)2*", "values": "as above"}, {"step": "Nb(N(CH3)2)3* → Nb(N(CH3)2)2* + N(CH3)2*", "values": "as above"}, {"step": "Nb(N(CH3)2)2* → Nb(N(CH3)2)* + N(CH3)2*", "values": "as above"}, {"step": "Nb(N(CH3)2)* → Nb* + N(CH3)2*", "values": "as above"}, {"step": "N(CH3)2* → CH3NCH2* + H*", "times": "4", "values": "as above"}, {"step": "CH3NCH2* → CH3NCH2(g)", "times": "5", "rev-vdW-DF2": [1.84, 1.84, -0.5, 2.7, 5.0], "r²SCAN+rVV10": [1.97, 1.97, -1.9, 1.6, 4.0], "optB88-vdW": [1.84, 1.84, -0.5, 2.7, 5.0], "RPBE": [0.87, 0.87, 9.8, 11.3, 12.3], "log10_prefactor": 18.9}, {"step": "2 H* → H2*", "times": "5/2", "values": "as above"}, {"step": "H2* → H2(g)", "times": "5/2", "values": "as above"}, {"step": "Nb* → Nb(s)", "values": "as above"}, {"step": "5/7 NbSi2(s) → 1/7 Nb5Si3(s) + Si*", "times": "2", "reaction_energy_eV": {"rev-vdW-DF2": 0.27, "r²SCAN+rVV10": 0.28, "optB88-vdW": 0.15, "RPBE": 0.23}}, {"step": "1/2 Nb(s) + Si* → 1/2 NbSi2(s)", "times": "2", "values": "as above"}]}, "by_thermodynamics": {"Nb(N(CH3)2)5": {"reaction": "17/4 NbSi2(s) + Nb(N(CH3)2)5(g) → 5/4 Si3N4(s) + 21/4 NbC(s) + 19/4 SiC(s) + 15 H2(g)", "electronic energy, and free energy at 200, 300 and 400 °C with each gas at 1 bar, in eV": {"rev-vdW-DF2": [-7.6, -18.1, -19.61, -21.15], "r²SCAN+rVV10": [-8.09, -18.6, -20.1, -21.64], "optB88-vdW": [-9.09, -19.6, -21.1, -22.64], "RPBE": [-3.12, -13.63, -15.13, -16.67]}}, "SiH4": {"reaction": "SiH4(g) → Si(s) + 2 H2(g)", "electronic energy, and free energy at 200, 300 and 400 °C with each gas at 1 bar, in eV": {"rev-vdW-DF2": [-0.24, -0.74, -0.84, -0.94], "r²SCAN+rVV10": [-0.18, -0.69, -0.78, -0.88], "optB88-vdW": [-0.2, -0.7, -0.8, -0.9], "RPBE": [0.0, -0.51, -0.6, -0.7]}}, "H2": "none"}, "decomposition_in_the_gas": {"method": "Single points in Gaussian bases in our DFT code, on PBE0-D3(BJ) structures, for the single steps that a search with the learned potential OrbMol-v2 found likeliest. Saddles have transition-state theory's rates, and bonds that break without one a ceiling, from rejoining at every collision. Surfaces, chains and routes of several steps aren't counted, and can be far faster. Against 5 measured rates of silanes' and aluminium alkyls' eliminations at high pressure, the rates were off by a mean factor of 18.1 in ωB97M-V, 19.8 in PBE0-D3(BJ) and 86.0 in r²SCAN-D4. So ωB97M-V missed our pass mark (tenfold, with differences under 50% off and 85% right in sign). No transition metal's rate was checked, nor the slowing at low pressure. These rates aren't in the simulation.", "Nb(N(CH3)2)5": {"fastest_at_400_°C": "Nb(N(CH3)2)5 → Nb(N(CH3)2)4 + N(CH3)2", "log10 of a ceiling on the calculated channels' forward rate per second at 200, 300 and 400 °C": {"ωB97M-V": [-1.1, 2.0, 4.5], "PBE0-D3(BJ)": [0.4, 2.9, 5.1], "r²SCAN-D4": [0.0, 2.4, 4.3], "ωB97M(2)": [-1.1, 1.4, 3.3]}}, "SiH4": {"fastest_at_400_°C": "SiH4 → SiH2 + H2", "doubts": ["This molecule is one of the check's. At 837 °C and high pressure, ωB97M-V's rate for single molecules is 7.4 times too slow."], "log10 of the calculated channels' forward rate per second at 200, 300 and 400 °C": {"ωB97M-V": [-13.9, -9.4, -6.3], "PBE0-D3(BJ)": [-14.8, -10.2, -6.9], "r²SCAN-D4": [-15.2, -10.5, -7.2], "ωB97M(2)": [-14.9, -10.2, -7.0], "CCSD(T)": [-14.4, -9.8, -6.7]}}, "H2": {"fastest_at_400_°C": "H2 → 2 H", "log10 of a ceiling on the calculated channels' forward rate per second at 200, 300 and 400 °C": {"ωB97M-V": [-39.8, -31.6, -25.8], "PBE0-D3(BJ)": [-38.0, -30.1, -24.5], "r²SCAN-D4": [-39.4, -31.3, -25.6], "ωB97M(2)": [-39.8, -31.6, -25.8], "CCSD(T)": [-40.2, -31.9, -26.1]}}}}, "simulated_growth": {"about": "Simulated every 25 °C. Growth is the metal's atoms a nm² in the last cycle, and counts from 0.15. That deposit may then still be changing, by tenfold or more. What one reactant deposits otherwise is named at about that share, and etching is a net loss of the metal. Such rates assume an endless supply of gas. Self-limited growth needn't be saturated, since the cycle may clear the residues that stop a reactant by itself. A window is where growth is self-limited, the metal's share of the deposit is within 9 at.% of the film's, the precursor doesn't go on depositing with its residues, and no foreign solid is named. One is named only if it's favoured at the end of every dose (in unlimited growth, of the precursor's), among the elements and the incomplete set of compounds, nearly all binary, that were calculated. The face also has to hold over one atom a nm² of each of its foreign elements, even if only in whole ligands, so a solid may be favoured within a window too. Of several, the one that gains most for each of its atoms is named, though another may be more stable. All four functionals put every checked deposition from a halide, a carbonyl or RuO4 too far uphill, by about half of its enthalpy's mean size, so a lack of growth, or etching, may be false even where they agree.", "doubt": "Any metal from the precursor by itself grows at this compound face's rates, though it would soon cover the face, so such growth may be false. The precursor's carbon has no sink in the model's main runs, so any that stays shuts the face, and limits the growth by assumption. A lack of deposition by the precursor alone, or a window's upper end, is therefore no sign that it's stable. In the other limit, if its carbon can also become graphite with no barrier, which may be too easy, the precursor alone first goes on depositing at 475 °C in rev-vdW-DF2. Near or below the simulated amounts of NH*, N* and Si*, DFT's layers rebuild the face or react, so their saturation is unsure, and a real face may go on reacting.", "rev-vdW-DF2": {"Nb in a cycle": [0, 0, 0, 0.012, 0.046, 0.12, 0.2], "Si in a cycle": [0, 0, 0, 0.024, 0.092, 0.24, 0.41], "Nb from the precursor alone, with no sink for its carbon": [0.013, 0, 0, 0, 0.0066, 0.01, 0.029], "Nb from the precursor alone, if its residues can form solids, and its carbon graphite, with no barrier": [0.014, 0, 0.0096, 0, 0, 0.019, 0.055], "C left in broken ligands by its first dose": [11, 12, 11, 8.0, 5.1, 4.0, 3.8], "at_350_°C_where_the_cycles_give_no_growth": {"left_on_each_nm2": {"Si*": 16, "CHC*": 1.8, "N*": 0.9, "C2*": 0.17}}}, "r²SCAN+rVV10": {"°C": [100, 150, 200, 250, 300, 350, 400], "Nb in a cycle": [0.0052, 0, 0, 0.0055, 0.031, 0.17, 0.42], "Si in a cycle": [0.01, 0, 0.0069, 0.011, 0.063, 0.34, 0.85], "Nb from the precursor alone, with no sink for its carbon": [0, 0.017, 0, 0, 0.018, 0.02, 0.087], "the same if its residues can form solids": [0, 0.018, 0, 0, 0, 0.025, 0.15], "Nb from the precursor alone, if its residues can form solids, and its carbon graphite, with no barrier": [0, 0.018, 0, 0.012, 0.029, 0.095, 0.21], "still_changing_in_the_last_cycle": "125 °C", "C left in broken ligands by its first dose": [12, 13, 13, 13, 9.3, 4.9], "at_325_°C_where_the_cycles_give_no_growth": {"left_on_each_nm2": {"Si*": 16, "N*": 4.8, "NH*": 0.26, "H*": 0.25}, "most_limiting_step": "CH3NCH2* → CH3NCH2(g), in the dose and purge of Nb(N(CH3)2)5. Its barrier on the bare face is 1.97 eV. Made ten times faster both ways, it raises the growth a few cycles later from 0.087 to 0.16, the most of 34 tried that pile up no residue."}}, "optB88-vdW": {"°C": [100, 150, 200, 250, 300, 350, 400], "Nb in a cycle": [0, 0, 0, 0.013, 0.047, 0.11, 0.3], "Si in a cycle": [0, 0, 0, 0.025, 0.094, 0.22, 0.61], "Nb from the precursor alone, with no sink for its carbon": [0.014, 0, 0, 0, 0.013, 0.03, 0.11], "the same if its residues can form solids": [0.015, 0, 0, 0, 0.0064, 0.073, 0.19], "Nb from the precursor alone, if its residues can form solids, and its carbon graphite, with no barrier": [0.015, 0, 0.019, 0.0079, 0.02, 0.088, 0.21], "C left in broken ligands by its first dose": [12, 13, 12, 13, 8.8, 4.7, 3.9], "at_350_°C_where_the_cycles_give_no_growth": {"left_on_each_nm2": {"Si*": 16, "CHC*": 2.4, "N*": 0.47, "C2*": 0.13}, "most_limiting_step": "CH3NCH2* → CH3NCH2(g), in the dose and purge of Nb(N(CH3)2)5. Its barrier on the bare face is 1.84 eV. Made ten times faster both ways, it raises the growth a few cycles later from 0.11 to 0.26, the most of 26 tried that pile up no residue."}}, "RPBE": {"°C": [100, 150, 200, 250, 300, 350, 400], "Nb in a cycle": [0, 0, 0, 0, 0, 0, 0], "Si in a cycle": [0, 0, 0, 0, 0, 0, 0], "Nb from the precursor alone, with no sink for its carbon": [0, 0, 0, 0, 0, 0, 0], "Nb from the precursor alone, if its residues can form solids, and its carbon graphite, with no barrier": [0, 0, 0, 0, 0, 0, 0], "C left in broken ligands by its first dose": [0, 0, 0, 0, 0, 0, 0], "at_400_°C_where_the_cycles_give_no_growth": {"left_on_each_nm2": {"Si*": 16}}}, "rev-vdW-DF2, if every adsorbate crowds every other": {"50 to 100 °C": "no growth of NbSi2, with solid Si3N4 favoured", "125 to 200 °C": "no growth of NbSi2", "225 to 325 °C": "no growth of NbSi2, with solid Si3N4 favoured", "350 to 650 °C": "no growth of NbSi2"}}, "one_simulated_cycle": {"about": "Only the largest amounts are given.", "doses": [{"dose": "Nb(N(CH3)2)5", "gases_given_off_less_taken_up": {"H2(g)": 2.2, "HCN(g)": 0.59, "Nb(N(CH3)2)5(g)": -0.2, "CH3NCH2(g)": 0.15, "C2H2(g)": 0.01}, "left_after_its_purge": {"Si*": 15, "CHC*": 2.0, "C2*": 0.77, "N*": 0.31}, "change_in_solids": {"NbSi2(s)": 0.2}}, {"dose": "SiH4", "gases_given_off_less_taken_up": {"H2(g)": 0.86, "SiH4(g)": -0.41, "HCN(g)": 0.15}, "left_after_its_purge": {"Si*": 16, "CHC*": 1.7, "C2*": 0.95, "N*": 0.16}, "change_in_solids": {}}, {"dose": "H2", "gases_given_off_less_taken_up": {"H2(g)": -0.82, "C2H4(g)": 0.35, "HCN(g)": 0.12, "C2H2(g)": 0.062, "CH4(g)": 0.018}, "left_after_its_purge": {"Si*": 16, "CHC*": 1.6, "C2*": 0.57, "CH*": 0.11}, "change_in_solids": {}}]}, "simulated_window_up_to_400_°C": {"rev-vdW-DF2": "none", "r²SCAN+rVV10": "none", "optB88-vdW": "none", "RPBE": "none", "agreement": "No functional has one.", "rev-vdW-DF2, if every adsorbate crowds every other": "none", "self-limited growth, without the window's other conditions": {"rev-vdW-DF2": "375 to 400 °C", "r²SCAN+rVV10": "350 to 400 °C", "optB88-vdW": "none", "RPBE": "none"}}}